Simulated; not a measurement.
{"what": "Modifying a surface, as before an etch: N replaced by 3 Cl, on a rearranged form of bare β-Si₃N₄(0001)", "coverage": "3 exchanges in the cell, which is 2.0 per nm², or 1 for each (1×1) cell of the unreconstructed face", "series": "The coverage changes, through 1, 2, 3, 4 and 6 in the cell.", "method": "Plane-wave PAW DFT in our DFT code, with a smooth cutoff centred on 570 eV, a Γ-centred 2×2 mesh, a dipole correction, and Gaussian smearing of 0.02 eV, extrapolated to zero. Slabs and gases were relaxed in r²SCAN+rVV10. RPBE, rev-vdW-DF2 and HSE06 are single points on the r²SCAN+rVV10 structures and lattice, and of those only rev-vdW-DF2 has dispersion. The cell keeps the untreated lattice, so a modified layer can be strained. Energies have no zero-point, thermal or spin–orbit terms, and none is a barrier. Each slab's energy had a search for lower electronic states, spin-polarised ones included (a lighter one in HSE06). Each gas is the lowest of a few shapes, in each functional's own lowest spin, which needn't be the measured ground state.", "starting_surface": "H₁₈N₆₀Si₄₅, over 149.9 Å². The slab was cut from the bulk crystal, with five atomic planes. Its lowest layers are held at the bulk's places, and their cut bonds are capped with H. Its top was annealed with the learned potential PET-MAD-S 1.6, and r²SCAN+rVV10 then chose among several forms. This is the cleaved face, whose threefold Si and twofold N atoms have states in the gap. The crystal's own narrow channels run straight through the slab, to its held back. All that, and any count in its name, describes the surface as it was first made. A further search with nothing added, on learned potentials and then in DFT, found a rearranged form, which is the start here. Its energy against the first, in eV a cell, is -1.51 in r²SCAN+rVV10, -1.93 in RPBE and -1.71 in rev-vdW-DF2. Back bonds broken: 3 Si–N. New ones: 9 Si–N. Pairs of tetrahedra that share an edge, which may be unusually reactive: 9, against 0 at first. Atoms other than H, N, O, S and halogens that lie over 1.2 Å from the first places that they best match: 3 Si (up to 2.2 Å). A real surface needn't have this form.", "search": "Basin hopping with short anneals, on the learned potentials PET-MAD-XS and PET-MAD-S (1.6), which have no spin, tried 13,495 structures, with the added atoms on the surface, in its bonds and beneath it. From the lowest, 200 more were tried on another learned potential. The lowest from a search that began on the surface as it was first made was a start and a candidate too. The lowest structures with other added elements were also tried here, first on a learned potential. The surface's own atoms could move, but none was added or lost beyond the exchange, which fixes only the net composition. A structure didn't count if a molecule had come off, if two like added atoms had bonded, if one lay among the held atoms, or if it stood over 6 Å above the starting top. DFT calculated 11 of them and relaxed 4, with PET-MAD-S choosing the optimiser's steps. The lowest in this cell needn't be the real surface's form, nor one that it can reach.", "known_errors": "This surface's values haven't been checked against measurements. On elemental metals, r²SCAN+rVV10 overbound 14 measured adatoms by a mean 12% of their bonds (0.41 eV), and RPBE erred by 5%. Against nine measured enthalpies of reactions among main-group gases, the bare electronic energies were off by a mean 2% (0.16 eV) in r²SCAN+rVV10, 8% in RPBE, 5% in rev-vdW-DF2 and 2% in HSE06. Against four of tungsten's fluorides, which also lack spin–orbit coupling, r²SCAN+rVV10 overbound by a mean 7% (0.9 eV). Removal energies haven't been checked against measurements, and aren't etch rates. They can jump by several eV between coverages, with how well the hole heals. Of about 1,600 whose remaining atoms another calculation also reached, a fifth were over 10% lower with the rest in its lowest known form. RPBE's removal energies can be far below the others'. In one test each on Si, TiN and HfO₂, relaxing the slabs in RPBE at its own volume raised them by 1, 5 and 19% (up to 0.65 eV), which closed under a fifth of that difference. A second search, twice as hard and from another seed, ended over 0.05 eV a cell above or below the first in 3 of 78 plain overlayers, and in 33 of 76 rebuilt layers. Those 33 differed by a median 3% of the mean reaction energy (0.04 eV), and four by over 10%. On the same structures and one k-point, VASP differed from our DFT code by a mean 0.7% in both 173 reaction energies (0.01 eV) and 100 removal energies (0.03 eV). Lower structures can still have been missed. A rebuilt layer's shift of levels depends on the structure that its search ended in, which all the methods share. In 76 such layers a second search moved it by a mean 22% (0.24 eV) in r²SCAN+rVV10, and by up to 2 eV, with a change of sign. It moved 78 plain overlayers' shifts by a mean 4%, and seven of those by 0.05 to 0.5 eV.", "lowest_structure_in_r²SCAN+rVV10": "Back bonds broken in the cell, besides those of the atoms that were exchanged: 6. Added atoms that lie beneath a neighbour: 0. Atoms other than H, N, O, S and halogens that lie over 1.2 Å from the starting places that they best match: 5 Si (up to 1.6 Å). New bonds among the surface's own atoms: 6 Si–N. These changes count from the rearranged start. Of the back bonds of the surface as it was first made it breaks fewer (3), so some may only undo that rearrangement.", "reaction_energies_eV (negative is downhill)": [{"reaction": "N(surface) + 3 HCl(g) → 3 Cl(surface) + NH₃(g)", "mean_from_the_starting_surface": {"r²SCAN+rVV10": -7.6, "RPBE": -6.18, "rev-vdW-DF2": -6.97, "HSE06": -7.19}, "methods_on_its_sign": "they agree", "mean_from_2_to_3_in_the_cell": {"r²SCAN+rVV10": -8.01, "RPBE": -6.61, "rev-vdW-DF2": -7.38, "HSE06": -7.58}}, {"reaction": "N(surface) + 3/2 Cl₂(g) → 3 Cl(surface) + 1/2 N₂(g)", "mean_from_the_starting_surface": {"r²SCAN+rVV10": -9.49, "RPBE": -8.09, "rev-vdW-DF2": -8.71, "HSE06": -9.02}, "methods_on_its_sign": "they agree"}], "taking_off_an_atom": {"about": "The energy to take one atom of the surface into the gas, alone or with ligands from within 5 Å. PET-MAD-S ranked up to 12 unlike atoms that have enough within that reach, mostly with only their own and the nearest others, and DFT relaxed what the easiest of those left behind. That had no further search, so each value is an upper bound on its reaction's energy in this cell. A lone atom was taken from a modified site. Bonds and moves are net changes, since a like atom can drop into the hole. Only these products were tried.", "from_this_surface": [{"leaves_as": "SiCl₄(g)", "its_unpaired_electrons_in_r²SCAN+rVV10": 0, "energy_eV": {"r²SCAN+rVV10": 9.54, "RPBE": 7.25, "rev-vdW-DF2": 8.91, "HSE06": 8.79}, "methods_on_the_sign": "they agree", "bonds_cut": {"Si–N": 3, "Si–Cl": 3}, "its_ligands": "It had 1 of its 4 ligands, and took 3 from other atoms.", "atoms_tried": 3, "largest_move_of_the_rest_Å": 0.52}]}, "the_modified_layer": {"about": "All in r²SCAN+rVV10, as means over each group. For the surface's own atoms, two numbers are the values before and after the modification. Bonds are judged by distance. A back bond joins two of the starting surface's atoms, other than H and terminal groups, and counts as broken once it's 25% longer or another atom has gone into it. ICOHP (more negative for a stronger covalent bond, and not a bond energy) and the bond order ICOBI come from our DFT code's own, still provisional projection, and compare only between bonds of the same elements. Bader's charges are left out where their basins are in doubt. Löwdin's depend on the projection, and show only trends.", "added_atoms": [{"atoms": "9 Cl, bonded to 1 Si", "height_over_those_Å": 1.72, "Bader_charge_e": -0.78, "Löwdin_charge_e": -0.21, "Cl–Si": {"length_Å": 2.027, "ICOHP_eV": -8.04, "ICOBI": 0.91}}], "lowest_and_highest_added_atom_over_the_starting_top_Å": [1.15, 1.22], "mean_distance_to_the_nearest_like_added_atom_Å": {"Cl": 3.4}, "the_surface's_atoms": [{"atoms": "9 Si, bonded to 1 Cl of the added atoms", "rise_Å": 0.17, "Bader_charge_e": [3.09, 3.17], "change_of_Löwdin_charge_e": -0.06, "back_bonds_an_atom": {"before": 3.7, "kept": 2.7, "broken": 0.3, "lost_in_the_exchange": 0.7, "new": {"N": 0.3}}, "kept_back_bonds": {"to": "N", "length_Å": [1.771, 1.727], "ICOHP_eV": [-7.5, -7.94], "ICOBI": [0.774, 0.793]}}], "broken_back_bonds_in_the_cell": 6}, "levels_eV": {"about": "The edges are the highest filled and lowest empty levels on the mesh, from the vacuum over the top face. The whole slab's are often states of its untreated back, so the upper half's take only levels with a third or more of their weight above about the starting slab's middle, and can jump by 1 eV or more as a level crosses that share. They are a thin slab's, which may be surface states, and aren't the bulk's ionisation energy or electron affinity.", "edges": {"r²SCAN+rVV10": {"before": {"whole_slab": [-6.38, -3.11], "upper_half": [-6.38, -3.11]}, "after": {"whole_slab": [-7.03, -2.27], "upper_half": [-7.03, -2.03]}}, "HSE06": {"before": {"whole_slab": [-6.97, -2.82], "upper_half": [-6.97, -2.82]}, "after": {"whole_slab": [-7.67, -2.48], "upper_half": [-7.67, -1.8]}}}, "rise_of_the_vacuum_level_over_the_held_atoms'_potential": {"r²SCAN+rVV10": 0.36, "RPBE": 0.38, "rev-vdW-DF2": 0.31, "HSE06": 0.4}}, "other_structures": {"others_that_r²SCAN+rVV10_relaxed_to_within_0.01_to_0.2_eV_a_cell": 2}, "structure": {"about": "Relaxed in r²SCAN+rVV10, in Cartesian Å, and without its 60 deepest atoms.", "cell": [[13.158, 0.0, 0.0], [-6.579, 11.395, 0.0], [0.0, 0.0, 27.0]], "added": ["Cl 4.08 4.96 10.71", "Cl 2.25 9.18 10.71", "Cl 6.82 8.65 10.71", "Cl -2.58 8.62 10.65", "Cl 6.98 1.05 10.65", "Cl 2.18 1.72 10.65", "Cl 0.65 4.73 10.64", "Cl 10.35 0.87 10.64", "Cl 8.74 5.79 10.63"], "others": ["Si -1.56 8.07 8.98", "Si 6.95 2.21 8.98", "Si 1.19 1.11 8.98", "Si 7.87 5.09 8.96", "Si 11.40 0.47 8.96", "Si 0.48 5.84 8.96", "Si 1.46 8.67 8.90", "Si 4.92 4.53 8.90", "Si 6.77 9.59 8.90", "N -1.18 6.43 8.89", "N 8.18 3.36 8.89", "N -0.42 1.60 8.89", "N -5.14 10.78 8.79", "N 5.33 2.86 8.79", "N -0.18 9.15 8.79", "N 6.27 5.65 8.74", "N 1.76 6.94 8.74", "N 5.13 10.20 8.74", "N 4.39 0.00 7.77", "N -2.19 3.80 7.74", "N 4.39 7.60 7.74", "N 6.92 8.47 7.60", "N 2.36 9.35 7.60", "N 3.88 4.96 7.60", "Si 5.98 6.97 7.59", "Si 4.13 9.29 7.59", "Si 3.04 6.53 7.59", "Si 5.05 1.64 7.55", "Si -3.94 11.15 7.55", "Si -1.11 10.01 7.55", "Si -1.47 5.37 7.53", "Si 9.25 3.64 7.53", "Si -1.19 2.39 7.53", "N 6.77 1.27 7.53", "N -2.28 8.69 7.53", "N 2.09 1.43 7.53", "N 0.22 4.96 7.49", "N 8.75 5.31 7.49", "N 10.76 1.13 7.49", "Si -2.65 7.81 6.11", "Si 7.72 1.39 6.11", "Si 1.51 2.19 6.11", "N -0.22 2.36 6.11", "N -1.93 6.22 6.11", "N 8.74 2.81 6.11", "Si 1.58 9.87 6.10", "Si 7.76 8.89 6.10", "Si 3.82 4.03 6.10", "N -0.17 9.99 6.10", "N 4.59 2.46 6.10", "N -4.42 10.35 6.10", "Si 8.16 6.04 6.06", "Si 10.43 0.25 6.06", "Si 1.15 5.11 6.06", "N 6.43 6.27 6.06", "N 4.51 10.03 6.06", "N 2.22 6.49 6.06", "N 8.75 0.06 5.99", "N -4.32 7.59 5.99", "N 2.16 3.75 5.99"]}, "beyond_DFT": {"method": "The RPA is exact exchange and the random-phase approximation's correlation on PBEsol's orbitals, in our DFT code, as single points without spin on the r²SCAN+rVV10 structures, and rSE adds renormalised single excitations. The slabs have one shifted k-point, or 2×2 where that needed a large correction, and 10 Å or more of vacuum, and the response a cutoff of 200 eV, with our DFT code's own corrections for the mesh and that cutoff. A 2×2 mesh moved three such energies by at most 2%, and six with large corrections by 1 to 22% (about 0.02 eV at most). 400 eV moved three on Si(100) by about 1%. These values haven't been checked against measurements.", "k_mesh": "1×1", "reaction": "N(surface) + 3 HCl(g) → 3 Cl(surface) + NH₃(g)", "mean_from_the_starting_surface_eV": {"RPA": -7.27, "RPA+rSE": -7.14}}, "run_times": ["r²SCAN+rVV10 relaxation of the starting surface in our DFT code, with other functionals' single points, 2 runs (123 atoms): 472 to 1,099 s each on 16 vCPUs (AMD EPYC, Intel Xeon).", "r²SCAN+rVV10 relaxations of a gas in our DFT code, with other functionals' single points, 5 runs (2 to 5 atoms): 56 to 291 s each on 8 vCPUs (AMD EPYC).", "relaxations with the treatment undone, on the learned potential PET-MAD-S (1.6): 225 s on 16 vCPUs (AMD EPYC).", "HSE06 single points in our DFT code, from r²SCAN+rVV10's states, 2 runs (123 to 129 atoms): 32 to 55 s each on one H100.", "basin hopping on the learned potentials PET-MAD-XS and PET-MAD-S (1.6), 3 runs (129 atoms): 2,037 to 2,853 s each on 16 vCPUs (AMD EPYC, Intel Xeon).", "random changes to structures, with no calculation: 11 s on 4 vCPUs (AMD EPYC).", "relaxations with a learned potential, and not DFT, 2 runs (129 atoms): 1 to 24 s each on one shared H100.", "r²SCAN+rVV10 relaxations of a coverage's candidates in our DFT code, with other functionals' single points (129 atoms): 1,636 s on 16 vCPUs (Intel Xeon).", "r²SCAN+rVV10 relaxations of the surfaces that products leave behind, in our DFT code, with other functionals' single points (124 atoms): 461 s on 16 vCPUs (AMD EPYC).", "the RPA on PBEsol's orbitals, in our DFT code, 3 runs (2 to 129 atoms): 12 to 71 s each on one H100.", "the RPA on PBEsol's orbitals, in our DFT code (4 atoms): 11 s on one H200."]}